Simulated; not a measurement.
{"formula": "K3Ta2AsS11", "space_group": "Cc", "property": "relaxed structure and ground state", "method": {"name": "B3LYP", "program": "dft", "in_general": "The crystal is relaxed with density functional theory in a plane-wave PAW code, using B3LYP, a hybrid functional that was fitted to molecules, with a fifth of exact exchange, with spin. DFT starts from a learned potential's guess (PET-MAD or PET-OMat) where that lies near the starting structure, and from the starting structure too where the guess goes far. A few collinear magnetic orders are tried wherever a moment survives, and the relaxation keeps the starting symmetry unless such an order lowers it. All this is at 0 K, for perfectly ordered crystals, without zero-point energy, spin–orbit coupling, a Hubbard U or long-range dispersion forces. Here r²SCAN relaxes each crystal first and searches its magnetic orders. B3LYP then relaxes it again on a coarser k-mesh, and its energy is corrected to the usual mesh by the change that r²SCAN shows between the two. In HSE06, where we tested it, that leaves an error of about 2 meV per atom in an insulator, and up to 20 in a metal. Where both functionals give a crystal no moments and a gap of over 0.15 eV, and r²SCAN shows that the coarser mesh displaces its structure, that is corrected in the same way."}, "values": {"volume_Å3_per_atom": 28.36, "density_g_per_cm3": 3.12, "formation_energy_eV_per_atom": -0.972, "band_gap_eV": 3.23, "least_direct_gap_eV": 3.28, "magnetic_order": "none"}, "structure": {"cell": {"a": 14.815, "b": 13.269, "c": 9.931, "beta": 98.91}, "sites": [["K", "4a", 0, 0.0669, 0], ["K", "4a", 0.1325, 0.4039, 0.7631], ["K", "4a", 0.2506, 0.0619, 0.6444], ["Ta", "4a", 0.2028, 0.229, 0.2827], ["Ta", "4a", 0.3978, 0.2908, 0.1081], ["As", "4a", 0.4666, 0.1454, 0.8509], ["S", "4a", 0.0393, 0.1622, 0.6936], ["S", "4a", 0.1057, 0.2915, 0.0749], ["S", "4a", 0.1213, 0.35, 0.4202], ["S", "4a", 0.1398, 0.0837, 0.3334], ["S", "4a", 0.2147, 0.1998, 0.0382], ["S", "4a", 0.3103, 0.4458, 0.0388], ["S", "4a", 0.3101, 0.4034, 0.2399], ["S", "4a", 0.3275, 0.2551, 0.4788], ["S", "4a", 0.3686, 0.1741, 0.3184], ["S", "4a", 0.4084, 0.301, 0.86], ["S", "4a", 0.4231, 0.105, 0.056]], "relaxed_in": "B3LYP", "starting_structure": "a measured one from the Crystallography Open Database", "before_relaxation": {"space_group": "Cc", "cell": {"a": 14.257, "b": 12.415, "c": 9.451, "beta": 100.12}, "sites": [["K", "4a", 0, 0.0671, 0], ["K", "4a", 0.1236, 0.4172, 0.7559], ["K", "4a", 0.2477, 0.0752, 0.6657], ["Ta", "4a", 0.2015, 0.2287, 0.2781], ["Ta", "4a", 0.3895, 0.2894, 0.094], ["As", "4a", 0.4659, 0.1484, 0.8279], ["S", "4a", 0.0386, 0.1686, 0.6828], ["S", "4a", 0.0967, 0.3052, 0.0686], ["S", "4a", 0.1202, 0.3489, 0.4289], ["S", "4a", 0.1321, 0.0787, 0.3321], ["S", "4a", 0.2045, 0.2043, 0.0201], ["S", "4a", 0.3028, 0.4581, 0.035], ["S", "4a", 0.3089, 0.4073, 0.2439], ["S", "4a", 0.336, 0.2475, 0.4804], ["S", "4a", 0.3691, 0.1612, 0.3073], ["S", "4a", 0.3999, 0.3108, 0.8359], ["S", "4a", 0.4057, 0.0947, 0.0237]]}}, "measured": ["Measured at 100 K: a = 14.257 Å, b = 12.415 Å, c = 9.451 Å and β = 100.12° (Bera et al., Journal of the American Chemical Society, 2008; COD 4101693). The relaxed volume is 17.1% larger. In the measured cell, the relaxed fractional coordinates put the farthest atom 0.31 Å from its measured place. One K atom's nearest As in the measured crystal lies at 3.78 Å, and in the relaxed one those two lie 4.21 Å apart. Either the calculation or the measurement may be at fault, since published coordinates are often much less sure than the cell."], "notes_on_the_results": {"notes": ["Relaxed K₃Ta₂AsS₁₁: space group Cc, 34 atoms in the primitive cell, 28.36 Å³ per atom, 3.12 g/cm³", "Neighbours: K1 has 10 S at 3.31 to 3.95 Å [1 more S at 4.21 Å]. K2 has 8 S at 3.45 to 3.90 Å [3 more S at 4.16 to 4.28 Å]. K3 has 7 S at 3.28 to 3.86 Å and 1 As at 3.69 Å [2 more S at 4.18 to 4.31 Å]. Ta1 has 7 S (6 at 2.23 to 2.53 and 1 at 2.88 Å) [distorted TaS₇ pentagonal bipyramid]. Ta2 has 7 S at 2.23 to 2.95 Å [distorted TaS₇ pentagonal bipyramid]. As has 3 S (1 at 2.24 and 2 at 2.29 Å) and 1 K at 3.69 Å. S1 and S4 have 1 Ta at 2.23 Å and 4 K at 3.28 to 3.63 Å. S2, S6 and S8 have 1 S at 2.08 to 2.10 Å, 1 Ta at 2.47 to 2.49 Å (S–S–Ta 66 to 67°) and 2 K at 3.31 to 3.54 Å. S3 and S11 have 1 As at 2.29 Å, 1 Ta at 2.53 to 2.56 Å (As–S–Ta 91 to 113°) and 2 K at 3.45 to 3.63 Å. S5 has 1 S at 2.10 Å, 2 Ta at 2.49 and 2.95 Å and 3 K (1 at 3.61, 1 at 3.64 and 1 at 3.90 Å). S7 has 1 S at 2.08 Å, 2 Ta at 2.48 and 2.88 Å and 2 K at 3.53 and 3.70 Å. S9 has 1 S at 2.09 Å, 2 Ta at 2.53 and 2.69 Å and 1 K at 3.86 Å. S10 has 1 As at 2.24 Å, 1 Ta at 2.50 Å (As–S–Ta 94°) and 1 K at 3.95 Å. The shortest Ta–Ta distance is 3.69 Å.", "Formation energy: −0.972 eV per atom, from bcc K (space group Im-3m), bcc Ta (space group Im-3m), grey As (space group R-3m) and orthorhombic S₈ (space group Fddd).", "Magnetism: no moments.", "r²SCAN had relaxed the crystal to 25.49 Å³ per atom.", "Band gap (B3LYP): 3.23 eV, indirect, from the zone-boundary point k = (1, 0, 0) to a point near k = (0.87, 0, −0.57). At their nearest, the two edges' k-points lie 0.27 Å⁻¹ apart. The least direct gap is 3.28 eV, at a point near k = (0.27, 0.73, −0.32). On this structure r²SCAN's gap is 2.17 eV, and its least direct gap is 2.22 eV. Here k is in the reciprocal axes of the conventional cell."]}, "run_times": {"this_calculation": ["The learned potential PET-MAD, first guess at the structure, which DFT may not use (34 atoms): 16 s on 4 vCPUs (AMD EPYC).", "r²SCAN single point, 3 runs (34 atoms): from 14 s (12 k-points, spin-polarised) to 34 s (48 k-points) on 16 vCPUs, summing to 76 s.", "r²SCAN single point (34 atoms, 9 k-points): 28 s on 4 vCPUs (Intel Xeon).", "r²SCAN relaxation (34 atoms, 12 k-points, 7 steps): 33 s on 16 vCPUs (Intel Xeon).", "B3LYP relaxation (34 atoms, 9 k-points, 10 steps): 1.8 min on 32 vCPUs (AMD EPYC).", "r²SCAN single point with band energies, 3 runs (34 atoms, 12 k-points): from 57 s (bands at 30 k-points) to 1.7 min (bands at 59 k-points) on 16 vCPUs (Intel Xeon), summing to 3.7 min.", "B3LYP single point with band energies (34 atoms, 9 k-points, bands at 3 k-points): 62 s on 32 vCPUs (AMD EPYC).", "Together these used 3.0 vCPU-hours."]}}